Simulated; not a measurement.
{"formula": "Mg4Ta2O9", "space_group": "P-3c1", "property": "the optical frequencies, with the atoms that move in each", "method": {"name": "lattice dynamics at Γ, starting from the crystal as relaxed in B3LYP", "program": "our DFT code", "run_in": "B3LYP", "as_run": ["Our DFT code calculated the vibrations at Γ by perturbation theory in B3LYP, for the relaxed crystal."], "in_general": "The harmonic frequencies at the zone centre of the primitive cell are calculated in the ground state's own method and magnetic order, for a metal or an insulator. They leave out the longitudinal shift, anharmonicity and the rest of the zone, so they can't show that a crystal is stable. Against 15 or more crystals' measurements, r²SCAN's and HSE06's highest frequency was typically 2 or 3% off, more if soft. Our DFT code gives the force constants, or VASP the forces on displaced atoms, from which our own scripts take them. The scripts impose the crystal's symmetry and the acoustic sum rule, and find the modes."}, "notes": ["Our DFT code calculated the vibrations at Γ by perturbation theory in B3LYP, for the relaxed crystal."], "structure": {"cell": {"a": 5.184, "c": 14.155}, "sites": [["Mg", "4d", "1/3", "2/3", 0.0159], ["Mg", "4d", "1/3", "2/3", 0.3084], ["Ta", "4c", 0, 0, 0.1426], ["O", "6f", 0.2883, 0, 0.25], ["O", "12g", 0.0282, 0.345, 0.9153]], "relaxed_in": "B3LYP", "starting_structure": "a measured one from the Crystallography Open Database"}, "values": {"lowest_optical_vibration_at_Γ_in_cm⁻¹": 75, "highest_vibration_at_Γ_without_the_longitudinal_shift_in_cm⁻¹": 816}, "notes_on_the_results": {"notes": ["Optical vibrations at Γ in cm⁻¹, each with the element that has the largest share of its kinetic energy: 75 (×2, 70% Ta), 79 (×2, 66% Ta), 116 (×2, 88% Ta), 121 (85% Ta), 185 (72% Ta), 190 (51% Ta), 192 (67% Mg), 207 (91% Mg), 208 (×2, 52% O), 216 (69% Mg), 225 (×2, 45% Mg), 247 (60% Mg), 249 (×2, 85% O), 257 (×2, 87% O), 268 (93% Mg), 288 (77% O), 290 (×2, 55% Mg), 296 (×2, 50% Mg), 303 (×2, 60% Mg), 309 (80% Mg), 314 (×2, 51% O), 316 (71% Mg), 317 (×2, 48% Mg), 327 (×2, 50% O), 341 (65% Mg), 346 (×2, 66% Mg), 348 (×2, 79% Mg), 352 (96% O), 363 (×2, 60% Mg), 373 (86% O), 373 (×2, 87% O), 386 (87% O), 389 (×2, 52% O), 393 (99% O), 406 (×2, 76% O), 408 (×2, 69% O), 410 (88% O), 420 (×2, 80% O), 430 (97% O), 448 (97% O), 465 (97% O), 473 (×2, 97% O), 474 (×2, 96% O), 506 (65% O), 570 (×2, 97% O), 571 (×2, 98% O), 609 (×2, 94% O), 612 (79% O), 612 (×2, 93% O), 630 (97% O), 635 (94% O), 664 (×2, 94% O), 665 (×2, 94% O), 694 (86% O), 761 (99% O), 809 (94% O), 813 (96% O), 816 (97% O). In a polar crystal these are the transverse frequencies.", "Each element's frequency in cm⁻¹, if one of its atoms moved in every primitive cell, all in step, with the other atoms held, as a root mean square over sites and directions: Mg 321, Ta 231 and O 488. The root mean square of all the frequencies at Γ, with the three acoustic ones as zero, is 421 cm⁻¹."]}, "run_times": {"this_calculation": ["Our DFT code, B3LYP DFPT Γ-point phonons with their ground state (30 atoms, 36 k-points): 24 min on 32 vCPUs (AMD EPYC)."]}}